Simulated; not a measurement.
{"formula": "Ba2Ti4O9F2", "space_group": "C2/m", "property": "point defect", "of": {"defect": "N on O's site", "site": ["O", "4i", 0.3536, 0, 0.4359]}, "method": {"name": "DD-RSH-CAM supercell at one k-point, with the atoms held where r²SCAN left them after a search in PBEsol, and corrected for its size", "program": "VASP 6.6.1, with our DFT code for the band gap and the permittivities, and pydefect 0.10.1 for the correction", "known_error": "Four deep acceptors' levels were 0.4 to 1.2 eV deeper than measured."}, "notes": ["Charges from +1 to −1 were calculated, in a supercell of 85 atoms whose images lie 10.4 Å apart. There, at one mean-value k-point, away from Γ, VASP relaxed ten defect structures with PBEsol, and then, with r²SCAN, the best at each charge that the defect held. A relaxation stops, often at its first step in the second functional, once it is predicted to gain under 4 meV more in the first or 8 meV in the second, and that gain is counted. One that runs out of steps may have up to 50 meV left. The size correction (after Kumagai and Oba) uses a static permittivity of 23 to 61 by axis. Of three sites it is on the one that is lowest at a charge of −1, by 0.32 and 0.50 eV in PBEsol. Its other charges were started only there, and on another site its levels may differ. Of the five sites that O has, only three were calculated.", "VASP then ran DD-RSH-CAM on four of the defect's structures and on the perfect cell, with the atoms held. Those are the states that were stable in r²SCAN or might become so, and the hybrid hasn't tested any other charge. The valence-band top is the perfect cell's highest level, moved by r²SCAN's step from its k-point to the true top, and the gap of 5.4 eV is DD-RSH-CAM's by our DFT code. DD-RSH-CAM's share of exact exchange falls from 100% at short range to 21% at long range, which is the inverse of the crystal's electronic permittivity, and is half way between at 0.3 Å. Where a band edge is made of d levels whose shell isn't full, DD-RSH-CAM's gap can be far too wide: by 1 to 3 eV in the monoxides from MnO to NiO (Liu et al., 2020, J. Phys.: Condens. Matter 32, 015502). In our tests it is 0.7 eV too wide in TiO₂, whose shell is empty, and in LiCoO₂, whose cobalt has no moment, it is 6.5 eV where HSE06 gives 4.2.", "Only the nearest neighbours are listed, so longer bonds may be left out.", "The remaining notes are on the crystal's structure and ground state.", "The gap in r²SCAN is typically 20 to 30% too narrow, by our tests."], "caution": "Some of these results are doubtful; see the notes after them.", "values": {"host_band_gap_eV": 5.42, "stable_charges": [1, 0, -1], "transition_levels": [{"charges": "+1/0", "above_valence_band_eV": 1.1, "below_conduction_band_eV": 4.32}, {"charges": "0/-1", "above_valence_band_eV": 2.91, "below_conduction_band_eV": 2.51}]}, "structure": {"cell": {"a": 14.779, "b": 3.906, "c": 10.372, "beta": 133.64}, "sites": [["Ba", "4i", 0.4267, 0, 0.1461], ["Ti", "4i", 0.1182, 0, 0.5467], ["Ti", "4i", 0.1665, 0, 0.2333], ["O", "2a", 0, 0, 0], ["O", "4i", 0.0618, 0, 0.6602], ["O", "4i", 0.1194, 0, 0.35], ["O", "4i", 0.3045, 0, 0.7565], ["O", "4i", 0.3536, 0, 0.4359], ["F", "4i", 0.2154, 0, 0.0759]], "relaxed_in": "r²SCAN", "starting_structure": "a guess, made by putting other elements into another crystal's structure, and relaxing or resizing it with learned potentials"}, "ground_state": {"method": "r²SCAN", "program": "our DFT code", "energy_above_hull_meV_per_atom": 2, "magnetic_order": "none"}, "notes_on_the_results": {"notes": ["As the Fermi level rises through the gap, the defect's charge goes from +1 to 0, then −1. (+1/0) lies 1.10 eV above the valence-band top and 4.32 eV below the conduction-band bottom. (0/−1) lies 2.91 eV above the valence-band top and 2.51 eV below the conduction-band bottom.", "Counting from the valence-band top, the study from r²SCAN's energies, in HSE06's gap of 4.1 eV, has (+1/0) at 0.71 eV; (0/−1) at 1.96 eV. That puts (+1/0) 3.40 eV and (0/−1) 2.16 eV below HSE06's conduction-band bottom.", "At a charge of −1, it has 3 Ti at 1.90 to 1.97 Å, where O had 3 Ti at 1.98 to 2.01 Å. At a charge of 0, with one unpaired electron and 65% of the atoms' spin on one N, it has 3 Ti at 2.02 to 2.08 Å, where O had 3 Ti at 1.98 to 2.01 Å. At a charge of +1, it has 3 Ti at 2.06 to 2.14 Å, where O had 3 Ti at 1.98 to 2.01 Å.", "At a charge of +1, DD-RSH-CAM leaves a force of 1.0 eV/Å, net of any in the perfect cell, on an atom, so that state might gain up to some tenths of an eV by relaxing.", "In the study in r²SCAN, the last hole at a charge of +1 is bound hardly more deeply, if at all, than one that traps itself in the perfect crystal, which gains 0.68 eV with its self-interaction avoided. So it may belong or pass to the host, and that charge may not be stable."]}, "run_times": {"this_property": ["Our DFT code, r²SCAN DFPT permittivity and Born charges with their ground state (17 atoms, 48 k-points, further k-points of its own for the field's response): 14 s on 16 vCPUs (AMD EPYC).", "Our DFT code, RPA@r²SCAN dielectric matrix at one q-point with its ground state (17 atoms, 3 k-points, 904 empty bands, 150 eV screening cutoff): 23 s on 16 vCPUs (Intel Xeon).", "Our DFT code, DD-RSH-CAM single point (17 atoms, 60 k-points): 96 s on 16 vCPUs (Intel Xeon).", "Our DFT code, DD-RSH-CAM's screened stand-in single point with band energies (17 atoms, 60 k-points, bands at 6 k-points): 2.2 min on 16 vCPUs (AMD EPYC).", "Our DFT code, r²SCAN single point (17 atoms, 48 k-points): 12 s on 4 vCPUs (Intel Xeon).", "Our DFT code, HSE06 single point with band energies (17 atoms, 60 k-points, bands at 6 k-points): 3.1 min on 16 vCPUs (Intel Xeon).", "Our DFT code, r²SCAN single point with band energies (17 atoms, 81 k-points, bands at 4 k-points): 19 s on 4 vCPUs (AMD EPYC).", "Our DFT code, r²SCAN DFPT Γ-point phonons, permittivity and Born charges with their ground state (17 atoms, 48 k-points, further k-points of its own for the field's response): 38 s on 16 vCPUs (Intel Xeon).", "pydefect, finite-size charge corrections, 19 runs: 2 to 4 s each on 4 vCPUs, summing to 56 s.", "Its runs, timed or not, include those on the perfect crystal, and the semilocal search for the defect's structures."]}}